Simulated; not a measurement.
{"formula": "YNi2GeP", "space_group": "I4mm", "property": "optical response and colour of a metal", "method": {"name": "r²SCAN", "program": "dft", "known_error": "In our tests on 21 metals, its reflectance near 633 nm missed the measured one by 4 percentage points in the median, but by 19 to 28 in copper, TiN and AuAl₂, and in an earlier test by 38 in VN."}, "notes": ["The spectrum is that of independent particles, without local fields or spin–orbit coupling. The free electrons' damping isn't calculated, but taken as 0.1 eV. The transitions between bands are smeared by 0.1 eV, and their lifetimes, which would smooth peaks and dips, are left out.", "A reflectance is a flat surface's at normal incidence, and the colour is that of its mirror reflection in daylight. They and ε are means over polarisations. The film is free-standing and has that mean ε, and the sunlight is AM1.5G. The sphere is far smaller than the wavelength, and a value for a range is a mean over photon energy.", "The lowest plasmon is taken as the first energy at which ε₁ rises through zero with an ε₂ under 2, or under 5 if that zero is sharp. The strongest peak of energy loss can lie far higher. Over 8 eV ε₁ often grazes zero, so the plasmon can be many eV wide, and another zero could have counted. Its energy hasn't been tested against measurement."], "values": {"unscreened_plasma_energy_of_free_electrons_eV": 4.73, "least_unscreened_plasma_energy_over_polarisations_eV": 4.15, "polarisation_of_plasmon_and_onset": "along c", "lowest_plasmon_eV": 17.61, "interband_onset_eV": null, "reflectance_percent": {"450 nm": 39, "550 nm": 45, "633 nm": 45, "650 nm": 46}, "permittivity_at_633_nm": {"ε1": 2.3, "ε2": 14}, "interband_ε2": {"0.5 eV": 37, "0.75 eV": 32, "1 eV": 21, "1.25 eV": 14, "1.5 eV": 13, "2 eV": 13, "3 eV": 11, "5 eV": 8.6}, "colour_CIELAB": {"L*": 73, "a*": -2, "b*": 6, "C*": 6}, "sunlight_absorbed_by_an_opaque_piece_percent": 48, "daylight_through_a_10_nm_film_percent": 32, "width_of_hyperbolic_range_eV": 0.0, "absorption_of_a_small_sphere_in_water_um2_per_um3": {"400 to 700 nm": 17, "700 to 1350 nm": 7.9}, "mean_interband_ε2_from_800_to_2500_nm": 22}, "structure": {"cell": {"a": 3.931, "c": 9.623}, "sites": [["Y", "2a", 0, 0, 0], ["Ni", "4b", 0, 0.5, 0.2409], ["Ge", "2a", 0, 0, 0.3738], ["P", "2a", 0, 0, 0.6272]], "relaxed_in": "r²SCAN", "starting_structure": "a calculated one from the Open Quantum Materials Database"}, "ground_state": {"method": "r²SCAN", "program": "dft", "energy_above_hull_meV_per_atom": 4, "magnetic_order": "none"}, "notes_on_the_results": {"notes": ["The free electrons' plasma energy is 4.73 eV (4.2 across c and 5.7 along c). The plasmon is given for light polarised along c, where the crystal conducts best. That polarisation's ε₁ first rises through zero at 2.04 eV, but with an ε₂ of 13 that is too damped to count as a plasmon. The lowest zero that is sharp, or has little loss, is the plasmon at 17.61 eV.", "Up to 8 eV, the mean ε₂ of the transitions between bands has local peaks of 36 at 0.5 eV and 10 at 6.2 eV. For light polarised along c, the ε₂ of the transitions between bands is already over 1 at 0.3 eV, the lowest energy that is looked at, so no onset is given. A clear window, in which it stays under 1 just above the plasmon, is looked for only where the plasmon lies under 5 eV.", "At 633 nm, by axis, ε is 3.9 + 14i across c and −0.76 + 13i along c. Depending on the polarisation, it reflects 44% across c and 48% along c, a contrast of 4 points.", "Between 0.5 and 5 eV, a small sphere of it in water absorbs with its most prominent peak at 1.40 eV, where its cross-section for each volume is 12 μm² per μm³ and ε is −2.7 + 12i for the polarisation that absorbs most. By 5 eV that cross-section has risen further, to 43. The sphere's plasmon needs ε₁ near −3.5 and a small ε₂.", "From 1.42 eV to 2.04 eV, ε₁ is negative for one polarisation and positive for another, and that is the widest of several such stretches. But to count as hyperbolic it has to be larger in size than ε₂ in both, and no such range is 0.05 eV wide. Within that stretch it comes nearest at 1.72 eV, where ε is 3.4 + 16i across c and −2.4 + 15i along c."]}, "run_times": {"this_property": ["r²SCAN single point with independent-particle optics (5 atoms, 864 k-points, 73 bands, k·p interpolation between the k-points): 53 s on 4 vCPUs (AMD EPYC)."]}}